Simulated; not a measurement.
{"formula": "Mg8V5O16", "space_group": "P1", "property": "electronic permittivity and Born charges", "method": {"name": "HSE06 perturbation theory, with the ions held, on the structure from r²SCAN+U (U = 1 eV on V), in its magnetic order", "program": "dft", "known_error": "In our tests of HSE06 on 15 magnetic insulators, beside four in which it gave no value or didn't finish, the electronic permittivity was typically 6% from the measured one, and no crystal's mean error was much over 10%, except in two compounds of Eu, whose values were 20 and 51% too high."}, "notes": ["The indices and the reflectance, at normal incidence, hold well below the gap and above the vibrations, and the polarisability is by Clausius and Mossotti's relation. A single permittivity is a mean over directions, and the single index and the reflectance follow from the mean electronic permittivity. The principal indices are listed lowest first, and the birefringence is their spread.", "Tensors have x along a and y in the plane of a and b, and a Born tensor is that of the atom at its site's listed position, with a row for each direction of the field. An element's sites are numbered in the structure's order.", "The structure's stability wasn't tested in HSE06.", "The remaining notes are on the crystal's structure and ground state.", "In our tests on oxides, the gap in r²SCAN with a U missed measured ones by 0.5 eV on average, and was about as often too wide as too narrow.", "r²SCAN+U can choose the wrong magnetic order, or give one to a crystal that really has none."], "caution": "Some of these results are doubtful; see the notes after them.", "values": {"electronic_permittivity": 3.93, "refractive_index": 1.98, "principal_refractive_indices": [1.846, 1.995, 2.1], "birefringence": 0.254, "reflectance_below_the_gap": 0.109, "electronic_polarisability_Å3_per_formula_unit": 34.7, "electronic_permittivity_tensor": [[3.63, -0.2, 0.2], [-0.2, 3.99, 0.31], [0.2, 0.31, 4.19]], "born_charges_e": [{"site": "Mg1", "mean": 2.12, "tensor": [[1.67, -0.3, 0.31], [-0.29, 1.96, 0.28], [0.06, -0.03, 2.73]]}, {"site": "Mg2", "mean": 2.55, "tensor": [[2.61, 0.18, -0.04], [0.21, 2.16, 0.08], [-0.05, 0.02, 2.89]]}, {"site": "Mg3", "mean": 1.96, "tensor": [[2.33, 0.41, -0.39], [0.52, 1.95, -0.2], [-0.2, -0.07, 1.59]]}, {"site": "Mg4", "mean": 2.17, "tensor": [[2.44, 0.09, -0.06], [0.04, 2.32, -0.28], [-0.11, 0, 1.75]]}, {"site": "Mg5", "mean": 1.92, "tensor": [[1.36, -0.2, 0.23], [-0.22, 1.68, 0.28], [0.04, 0.09, 2.71]]}, {"site": "Mg6", "mean": 2.49, "tensor": [[2.39, 0.32, -0.09], [0.28, 2.26, 0.11], [-0.07, -0.08, 2.82]]}, {"site": "Mg7", "mean": 2.15, "tensor": [[2.4, 0.11, -0.16], [0.12, 2.27, -0.05], [-0.07, 0.01, 1.79]]}, {"site": "Mg8", "mean": 1.98, "tensor": [[2.37, 0.46, -0.31], [0.35, 1.78, -0.17], [-0.25, -0.21, 1.79]]}, {"site": "V1", "mean": 4.67, "tensor": [[3.55, -0.76, 0.23], [-0.74, 4.47, 0.66], [-0.03, 0.65, 5.99]]}, {"site": "V2", "mean": 2.66, "tensor": [[2.29, -0.18, 0.4], [0.11, 3.58, -0.57], [0.75, -0.13, 2.11]]}, {"site": "V3", "mean": 3.15, "tensor": [[3.58, -0.61, 0.45], [-0.75, 2.71, 0.36], [0.66, 0.38, 3.15]]}, {"site": "V4", "mean": 3.09, "tensor": [[3.07, -0.37, 0.92], [-0.58, 3.15, -0.45], [0.89, -0.16, 3.04]]}, {"site": "V5", "mean": 3.22, "tensor": [[2.62, -0.35, 0.14], [-0.15, 3.58, 1.13], [0.26, 1.08, 3.47]]}, {"site": "O1", "mean": -2.21, "tensor": [[-2.07, 0.09, -0.31], [0, -2.24, -0.42], [-0.33, -0.5, -2.32]]}, {"site": "O2", "mean": -2.19, "tensor": [[-2.05, 0.12, 0.18], [0.19, -2.2, 0.06], [0.14, 0.29, -2.33]]}, {"site": "O3", "mean": -2.08, "tensor": [[-2.0, 0.02, -0.43], [0, -2.04, 0.43], [-0.42, 0.43, -2.22]]}, {"site": "O4", "mean": -2.26, "tensor": [[-1.98, -0.32, -0.56], [-0.6, -2.15, -0.43], [-0.86, -0.4, -2.64]]}, {"site": "O5", "mean": -1.86, "tensor": [[-2.11, 0.16, 0.24], [-0.28, -1.71, -0.16], [-0.26, -0.28, -1.77]]}, {"site": "O6", "mean": -2.19, "tensor": [[-2.32, -0.21, -0.45], [-0.12, -1.68, -0.44], [-0.49, -0.39, -2.55]]}, {"site": "O7", "mean": -2.25, "tensor": [[-1.97, 0.41, 0.38], [0.42, -2.25, -0.16], [0.44, 0.04, -2.55]]}, {"site": "O8", "mean": -1.95, "tensor": [[-1.72, 0.3, 0.17], [0.19, -2.63, 0.52], [0.1, -0.01, -1.51]]}, {"site": "O9", "mean": -2.0, "tensor": [[-2.11, 0.4, 0.38], [0.52, -2.12, -0.02], [0.25, 0.01, -1.77]]}, {"site": "O10", "mean": -2.28, "tensor": [[-1.8, 0.34, 0.19], [0.51, -2.53, 0.24], [0.44, 0.21, -2.5]]}, {"site": "O11", "mean": -2.16, "tensor": [[-2.27, -0.25, -0.5], [-0.23, -1.79, -0.38], [-0.49, -0.31, -2.41]]}, {"site": "O12", "mean": -2.34, "tensor": [[-2.27, 0.28, 0.35], [0.45, -2.11, -1.01], [0.39, -0.8, -2.65]]}, {"site": "O13", "mean": -2.2, "tensor": [[-2.09, -0.33, -0.56], [-0.38, -1.97, -0.37], [-0.56, -0.34, -2.54]]}, {"site": "O14", "mean": -2.21, "tensor": [[-2.06, 0.17, 0.15], [0.14, -2.19, 0], [0.22, 0.04, -2.37]]}, {"site": "O15", "mean": -2.09, "tensor": [[-1.84, 0.04, -0.48], [-0.05, -2.4, 0.69], [-0.4, 0.4, -2.02]]}, {"site": "O16", "mean": -1.85, "tensor": [[-2.01, -0.02, -0.38], [0.34, -1.87, 0.26], [-0.05, 0.08, -1.69]]}]}, "structure": {"cell": {"a": 5.954, "b": 5.962, "c": 10.108, "alpha": 73.96, "beta": 73.41, "gamma": 60.03}, "sites": [["Mg", "1a", 0, 0, 0], ["Mg", "1a", 0.0044, 0.4961, -0.0018], ["Mg", "1a", 0.2471, 0.2569, 0.2537], ["Mg", "1a", 0.3092, 0.3134, 0.5718], ["Mg", "1a", 0.4988, 0.5007, 1.0001], ["Mg", "1a", 0.5026, 0.9949, 0.0019], ["Mg", "1a", 0.6827, 0.6863, 0.4312], ["Mg", "1a", 0.7477, 0.7479, 0.747], ["V", "1a", -0.0041, 0.0006, 0.4975], ["V", "1a", 0.2422, 0.7433, 0.2563], ["V", "1a", 0.2612, 0.7476, 0.7459], ["V", "1a", 0.7363, 0.2589, 0.2487], ["V", "1a", 0.7473, 0.2571, 0.7514], ["O", "1a", 0.103, 0.1146, 0.6259], ["O", "1a", 0.128, 0.1206, 0.1256], ["O", "1a", 0.1118, 0.6636, 0.6261], ["O", "1a", 0.1408, 0.6276, 0.1256], ["O", "1a", 0.3324, 0.8933, 0.3754], ["O", "1a", 0.3762, 0.8554, 0.8775], ["O", "1a", 0.3895, 0.3712, 0.8752], ["O", "1a", 0.3649, 0.4, 0.3653], ["O", "1a", 0.6105, 0.6247, 0.6363], ["O", "1a", 0.622, 0.613, 0.127], ["O", "1a", 0.6201, 0.143, 0.1251], ["O", "1a", 0.6634, 0.1128, 0.6239], ["O", "1a", 0.8606, 0.3747, 0.8752], ["O", "1a", 0.8803, 0.8682, 0.8767], ["O", "1a", 0.8808, 0.3408, 0.3732], ["O", "1a", 0.8709, 0.9022, 0.3731]], "relaxed_in": "r²SCAN+U (U = 1 eV on V)", "starting_structure": "a calculated one from the Materials Project"}, "ground_state": {"method": "r²SCAN+U", "program": "dft", "energy_above_hull_meV_per_atom": 44, "magnetic_order": "antiferromagnetic", "kind_of_order_is_decided_in_this_method": false}, "notes_on_the_results": {"notes": ["Where the gap without exact exchange is narrow or closed, as it is here, HSE06's electronic permittivity can be far off.", "The remaining notes are on the crystal's structure and ground state.", "The magnetic order is undecided, since the lowest states are too close to rank with confidence."]}, "run_times": {"this_property": ["HSE06 single point (58 atoms, 16 k-points, spin-polarised): 2.5 h on 16 vCPUs (Intel Xeon).", "HSE06 DFPT permittivity and Born charges with their ground state (58 atoms, 16 k-points, further k-points of its own for the field's response, spin-polarised): 1.8 h on 32 vCPUs (Intel Xeon).", "Together these used 97 vCPU-hours."]}}